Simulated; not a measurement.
{"formula": "AgZn2InTe4", "space_group": "I-42m", "property": "point defect", "of": {"defect": "Zn vacancy"}, "method": {"name": "r²SCAN+rVV10 supercell at one k-point, searched from several starting structures in PBEsol, corrected for its size, and set against HSE06's band edges", "program": "VASP 6.6.1, with our DFT code for the band edges and the permittivity, and pydefect 0.10.1 for the correction"}, "notes": ["Charges from +4 to −2 were calculated, in a supercell of 48 atoms whose images lie 11.7 Å apart. There, at one mean-value k-point, away from Γ, VASP relaxed 26 defect structures with PBEsol, and then, with r²SCAN+rVV10, the best at each charge that the defect held. A relaxation stops, often at its first step in the second functional, once it is predicted to gain under 4 meV more in the first or 8 meV in the second, and that gain is counted. One that runs out of steps may have up to 50 meV left. The size correction (after Kumagai and Oba) uses a static permittivity of 11.1 to 11.4 by axis.", "At a charge of 0 or above, the vacancy's holes can bond the anions around it in many ways. So further starting structures brought those anions together, or moved one towards the empty site. The most promising new structures, if any, were also relaxed in r²SCAN+rVV10, and count where it finds them clearly lower. A still lower one isn't ruled out.", "The remaining notes are on the crystal's structure and ground state.", "r²SCAN+rVV10 puts Cu's and Ag's filled d levels too high, so such a compound's gap is typically 0.6 to 1.1 eV too narrow, and can close.", "With spin–orbit coupling a gap in r²SCAN+rVV10 is usually too narrow, so it needn't be nearer the real one than the gap without."], "caution": "Some of these results are doubtful; see the notes after them.", "values": {"host_band_gap_eV": 1.53, "stable_charges": [0, -1, -2], "transition_levels": [{"charges": "0/-1", "above_valence_band_eV": 0.12, "below_conduction_band_eV": 1.41}, {"charges": "-1/-2", "above_valence_band_eV": 0.28, "below_conduction_band_eV": 1.25}], "formation_energy_with_fermi_level_at_valence_band_top_eV": {"+2": 2.38, "+1": 2.15, "0": 1.61, "-1": 1.73, "-2": 2.01}, "formation_energy_with_fermi_level_in_mid_gap_eV": 0.48, "growth_for_these_energies": {"favours_the_defect": "most", "chemical_potentials_from_elements_at_0_K_eV": {"Zn": -1.07}, "in_equilibrium_with": ["the phases into which the crystal would decompose, in its place", "elemental Te", "solid ZnTe from the Materials Project"]}, "opposite_growth": {"chemical_potentials_from_elements_at_0_K_eV": {"Zn": -0.71}, "in_equilibrium_with": ["the phases into which the crystal would decompose, in its place", "elemental Ag", "solid AgInTe₂ from the Materials Project", "solid ZnIn₂Te₄ from the Materials Project"], "adds_to_formation_energy_eV": 0.36}, "unpaired_electrons": {"0": 0, "-1": 1, "-2": 0}}, "structure": {"cell": {"a": 6.259, "c": 12.526}, "sites": [["Ag", "2a", 0, 0, 0], ["Zn", "4d", 0, 0.5, 0.25], ["In", "2b", 0, 0, 0.5], ["Te", "8i", 0.2472, 0.2472, 0.1335]], "relaxed_in": "r²SCAN+rVV10", "starting_structure": "a calculated one from the Materials Project"}, "ground_state": {"method": "r²SCAN+rVV10", "program": "our DFT code", "energy_above_hull_meV_per_atom": 10, "magnetic_order": "none"}, "notes_on_the_results": {"notes": ["Aligned by the mean electrostatic potential, HSE06's valence-band top lies 0.26 eV below r²SCAN+rVV10's, and its conduction-band bottom 0.20 eV above r²SCAN+rVV10's, whose gap is 1.07 eV with the supercell's settings. These values leave out spin–orbit coupling, which narrows the ground state's gap by 0.24 eV. Unless it is said below, a deep level stays put while those edges move, so its depth changes by that edge's shift.", "At a charge of −1 the hole has a wide orbital made of the band's own states, so that hole's energy is counted from the valence-band top, and moves with it from r²SCAN to HSE06.", "At a charge of −2, its 4 nearest Te (at first 2.65 Å away) move about 0.2 Å inwards. At a charge of −1, with one unpaired electron and 54% of the atoms' spin on five Te and one Ag, its 4 nearest Te (at first 2.65 Å away) move about 0.2 Å inwards. At a charge of 0, its 4 nearest Te (at first 2.65 Å away) move by 0.1 to 0.7 Å inwards, and two Te have formed a bond of 2.85 Å.", "At a charge of +2 it or the atoms near it can rearrange, but the best such structure that was found misses being stable by 0.78 eV where it comes nearest: one Te atom nearby moves 1.9 Å towards the site, and then has 2 Te at 2.83 to 2.86 Å and 1 In at 3.13 Å.", "These energies put the crystal 10 meV per atom above its competing phases of other formulas, which is within the functional's error, so it is taken as level with them, which narrows the chemical potentials' range or fixes them.", "The following capture's numbers are only for information, and aren't settled, since a carrier has a wide orbital, which so small a cell confines. At a charge of −1 the defect can capture an electron from the conduction-band bottom, which frees 1.25 eV. The atoms then move, by 1.8 amu^½ Å in mass-weighted distance, and give 0.09 eV to phonons, so the emission peaks at 1.16 eV. Of that relaxation, 0.05 eV is the correction for the cell's size, mostly for the ions' polarisation beyond it. The motion and its forces are only those within the cell. They relax too little within the cell for the phonons' energy to be told from noise, but by a classical estimate the band is 0.16 eV wide at half its height at 300 K. As it came, that energy is 16 meV, for a Huang–Rhys factor of 5.3, which is only for information. The two states' parabolas cross 4.0 eV up, which is the classical barrier to capture without light. Any error in HSE06's gap passes into these energies.", "With the Fermi level at the valence-band top, the formation energy is 3.27 eV at a charge of +4 and 2.64 eV at +3. By these runs those charges are never stable, and in a larger cell the defect may not keep them.", "With the Fermi level less than 0.52 eV below the conduction-band bottom its energy is below zero, so it would form until it had pushed the Fermi level back.", "At a charge of +1, where it isn't stable, the last carriers may be the band's own, which only so small a cell holds near the defect. The charge −1 is stable by only 0.08 eV, which is within this method's error, so it may not be stable at all. Only the nearest neighbours are listed, so longer bonds may be left out."], "on_the_method": {"known_error": "This sort of defect wasn't checked systematically, but donors' levels deeper than 0.1 eV were 0.4 eV from measured ones on average, and anion vacancies' 0.6 eV; formation energies were 0.5 eV off for Schottky and Frenkel pairs, nearly all in halides, and a like calculation of neutral oxygen vacancies was 0.8 eV off."}}, "run_times": {"this_property": ["Our DFT code, r²SCAN single point, 2 runs (8 atoms): 7 s (36 k-points) and 28 s (147 k-points) on 4 vCPUs.", "Our DFT code, r²SCAN single point with band energies, 2 runs (8 atoms, 36 k-points): 11 s (bands at 10 k-points) and 14 s (bands at 39 k-points) on 4 vCPUs (Intel Xeon 6975P-C).", "Our DFT code, HSE06 single point with band energies (8 atoms, 75 k-points, bands at 3 k-points): 88 s on 16 vCPUs (AMD EPYC).", "Our DFT code, r²SCAN single point with band energies (8 atoms, 75 k-points, bands at 4 k-points): 11 s on 4 vCPUs (AMD EPYC).", "Our DFT code, r²SCAN DFPT Γ-point phonons, permittivity and Born charges with their ground state (8 atoms, 5×5×5 k-mesh, 7×7×7 k-mesh for the density and further k-points of its own for the field's response): 1.7 min on 16 vCPUs (AMD EPYC).", "pydefect, finite-size charge corrections, 29 runs: 2 to 3 s each on 4 vCPUs (AMD EPYC), summing to 68 s.", "Its runs, timed or not, include those on the perfect crystal, and any on an element, but not those behind its hull of competing phases."]}}